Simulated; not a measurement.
{"formula": "Ac3Be2CrO8", "space_group": "P-3m1", "property": "refractive index and optical absorption", "method": {"name": "r²SCAN+U by independent particles, moved to HSE06's gap, without excitons, local fields, phonons or spin–orbit coupling", "program": "dft", "known_error": "We have no test on magnets, and in our tests on 54 other crystals with direct gaps over 1.2 eV, it missed the refractive index measured below the gap by 3% on average."}, "notes": ["In a magnet one shift for all transitions is crude, and those within an ion's own shell, which colour many such crystals, are missing.", "The onsets share the error of HSE06's gap. In our tests on 44 magnetic insulators of 3d metals, HSE06 missed the measured gap, mostly an edge of absorption, by 0.7 eV on average, and was usually too wide.", "The remaining notes are on the crystal's structure and ground state.", "In our tests on oxides, the gap in r²SCAN with a U missed measured ones by 0.5 eV on average, and was about as often too wide as too narrow.", "r²SCAN+U can choose the wrong magnetic order, or give one to a crystal that really has none."], "caution": "Some of these results are doubtful; see the notes after them.", "structure": {"cell": {"a": 5.402, "c": 6.889}, "sites": [["Be", "2d", "1/3", "2/3", 0.2762], ["Cr", "1a", 0, 0, 0], ["Ac", "1b", 0, 0, 0.5], ["Ac", "2d", "1/3", "2/3", 0.8367], ["O", "2d", "1/3", "2/3", 0.5019], ["O", "6i", 0.1687, 0.8313, 0.1782]], "relaxed_in": "r²SCAN+U (U = 1 eV on Cr)", "starting_structure": "a calculated one from the Alexandria database"}, "values": {"refractive_index_at_long_wavelengths": 2.0, "electronic_permittivity": 4.01, "refractive_index_at_589_nm": 2.03, "refractive_index_at_589_nm_by_polarisation": {"across c": 2.02, "along c": 2.06}, "birefringence_at_long_wavelengths": 0.046, "birefringence_at_589_nm": 0.048, "abbe_number": 48, "onset_of_direct_absorption_at_1_per_μm_eV": 5.56, "onset_above_band_gap_eV": 0.35, "onset_of_direct_absorption_at_10_per_μm_eV": 5.96, "direct_absorption_at_589_nm_per_μm": 0, "efficiency_of_an_ideal_solar_cell_0.5_μm_thick_by_direct_absorption_percent": 0.0}, "ground_state": {"method": "r²SCAN+U", "program": "dft", "energy_above_hull_meV_per_atom": 47, "magnetic_order": "antiferromagnetic"}, "notes_on_the_results": {"notes": ["Every transition is moved up by 1.53 eV, which makes the least direct gap 5.32 eV, as in HSE06. The band gap in HSE06 is 5.21 eV, and without phonons nothing is absorbed between the two.", "The transition across r²SCAN+U's least direct gap is forbidden or nearly so: its Kane energy 2|p|²/m is under 0.01 eV. The first transition at that point whose mean Kane energy is 1 eV or more lies 2.49 eV higher.", "Some polarisation reaches 1 per μm at 5.44 eV, and at 5.71 eV all of them do, a spread of 0.27 eV. By axis, it is first reached at 5.48 eV across c and 5.58 eV along c. In between, the strongest absorption falls back to 1.0 per μm, at 5.54 eV.", "Up to 12 eV, the mean ε₂, smoothed by 0.1 eV, has a peak of 5.9 at 10.5 eV.", "The order of its spins splits polarisations that the given structure makes alike, so the spread of the onsets is unsure, and the birefringence may owe something to that order."]}, "run_times": {"this_property": ["HSE06 single point with band energies (28 atoms, 12 k-points, bands at 7 k-points, spin-polarised): 1.9 min on 32 vCPUs (Intel Xeon).", "r²SCAN+U single point with independent-particle optics, 2 runs (28 atoms, 144 k-points, spin-polarised): 79 s (1 k-point for the optics, 129 empty bands) and 58 min (160 empty bands, k·p interpolation between the k-points) on 16 vCPUs (Intel Xeon).", "Together these used 17 vCPU-hours."]}}